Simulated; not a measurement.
{"formula": "TbCu4Al8", "space_group": "I4/mmm", "property": "surface energy and work function", "of": {"face": "(1 0 0)", "terminations": ["half a plane of Al, with Al at 0.59 Å and 4 Cu at 0.86 Å beneath it as cut", "half a plane of Al, with TbAl4 at 1.33 Å beneath it as cut"]}, "method": {"name": "r²SCAN on a slab", "program": "our DFT code", "known_error": "In our r²SCAN tests, work functions were 0.2 eV too low on average and up to 0.7 (37 faces of 16 crystals), and five elements' mean surface energies within 21% of measurement; compounds' are untested."}, "notes": ["The surface stress is rough: in our test on one face of a metal, it went from 0.8 to 1.9 N/m with the mesh and the thickness.", "The cut leaves half of one plane on each side, and a face that ends in a whole plane can have very different values.", "The cut breaks 22.5 Cu–Al (2.54 to 2.67 Å), 19.1 Al–Al (2.65 to 3.16 Å), 9.0 Tb–Cu (3.34 Å) and 7.9 Tb–Al (3.04 to 3.19 Å) bonds per nm², for the two new faces together.", "The slab's two sides differ, so its energy and stress are their means, and any pair of numbers is in the order of the terminations.", "The slab is bare and stoichiometric. A learned potential (PET-OMat) chose its cut and starting positions, from which r²SCAN relaxed it, with its middle held. A reconstruction may have been missed, and no other thickness was tried.", "The remaining notes are on the crystal's structure and ground state.", "Tb is calculated as trivalent, with its 4f electrons held in the core, so their moment and levels are left out. Its PAW file is pslibrary's, regenerated with an added f projector that was set by agreement with VASP."], "values": {"mean_surface_energy_J_per_m2": 1.19, "work_function_eV": [4.49, 4.08], "mean_tensile_surface_stress_averaged_over_directions_N_per_m": 2.4, "outer_atoms_move_out_from_slab_middle_A": [{"Al": -0.21}, {"Al": 0.07}]}, "structure": {"cell": {"a": 8.741, "c": 5.095}, "sites": [["Tb", "2a", 0, 0, 0], ["Cu", "8f", 0.25, 0.25, 0.25], ["Al", "8i", 0.3483, 0, 0], ["Al", "8j", 0.2806, 0.5, 0]], "relaxed_in": "r²SCAN", "starting_structure": "a calculated one from the Materials Project", "slab": {"atoms": 78, "thickness_A": 13.1, "surface_cell": {"a": 8.74, "b": 10.19, "gamma": 90.0}}}, "ground_state": {"method": "r²SCAN", "program": "our DFT code", "energy_above_hull_meV_per_atom": 0, "magnetic_order_without_4f_moments": "none"}, "notes_on_the_results": {"notes": ["Another cut of this face gives 1.11 J/m², as the mean of its two sides."]}, "run_times": {"this_property": ["The learned potential PET-OMat, first guess at the structure, which DFT may not use (13 atoms): 11 s on 4 vCPUs (Intel Xeon).", "The learned potential PET-OMat, screening and relaxations of candidate slabs, 3 runs (at most 112 atoms): from 47 s (1 face) to 5.8 min (12 faces) on 16 vCPUs, summing to 7.7 min.", "Our DFT code, r²SCAN relaxation in a fixed cell (39 atoms, 40 k-points, cell with vacuum, 4 steps): 3.9 min on 4 vCPUs (Intel Xeon Platinum 8259CL).", "Our DFT code, r²SCAN relaxation in a fixed cell, 2 runs (cell with vacuum): 74 s (39 atoms, 36 k-points, 4 steps) and 2.4 min (78 atoms, 20 k-points, 6 steps) on 16 vCPUs (AMD EPYC).", "Our DFT code, r²SCAN single point, 4 runs: from 42 s (13 atoms, 1,215 k-points) to 6.9 min (39 atoms, 81 k-points, cell with vacuum) on 4 vCPUs, summing to 13 min.", "Our DFT code, r²SCAN single point, 2 runs: 72 s (26 atoms, 630 k-points) and 2.0 min (78 atoms, 42 k-points, cell with vacuum) on 16 vCPUs (AMD EPYC).", "Our DFT code, r²SCAN relaxation in a fixed cell, 4 runs (cell with vacuum): from 19 s (26 atoms, 64 k-points, 4 steps) to 3.5 min (78 atoms, 18 k-points, 5 steps) on 16 vCPUs, summing to 6.4 min.", "Our DFT code, r²SCAN single point, 8 runs: from 14 s (13 atoms, 11×11×11 k-mesh) to 8.5 min (78 atoms, 45 k-points, cell with vacuum) on 16 vCPUs, summing to 19 min.", "Together these used 12 vCPU-hours.", "These runs were for 7 cuts of its faces together."]}}